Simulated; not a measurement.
{"property": "binding of a point defect to a dislocation", "host": "Si", "host_structure": "diamond-cubic", "dislocation": "perfect 60° dislocation", "burgers_vector": "1/2⟨110⟩, 3.85 Å long", "line": "⟨110⟩", "glide_plane": "{111}", "form": "glide set, with a 5/7 ring and its core atoms paired along the line (rings as seen along the line)", "defect": "interstitial La", "series": ["Interstitials at the perfect 60° dislocation (glide set) in Si, by defect", "Interstitial La at the dislocations of Si, by dislocation", "Interstitial La at the perfect 60° dislocation (glide set) in diamond-cubic elements, by host"], "definition": "The defect's energy in the perfect crystal less that at its best place found at the core, each over the same cell without it, so that a positive value means attraction. The defect is defined by the atoms added and removed, and may take any shape. The main value has the Fermi level at the middle of each method's own gap, and on each side the charge that HSE06 makes stable there, among those found. The cores' own bands keep their filling.", "cell": "A periodic cell of 576 atoms, 15.4 Å long along the line, has two straight dislocations of opposite sign. Each lies 18 Å from the nearest other, and the cell was strained to cancel its mean stress, except along the line. They were begun undissociated, and the cell is too small for widely split partials. One dislocation takes the defect.", "method": "Plane-wave PAW DFT in our DFT code, at 0 K, with no vibrations or spin–orbit coupling. Every run has a cutoff of 330 eV (the middle of its fade, and below the program's default for many elements) and Gaussian smearing of 0.01 eV. r²SCAN relaxed the structures, at its own lattice. The values in HSE06 and a dielectric-dependent r²SCAN hybrid (8.5% exact exchange, which is 1/ε∞ in r²SCAN) are single points on those. Each supercell's energy follows our DFT code's search for lower electronic states, magnetic ones included. The reference is a perfect supercell of 576 atoms with the same length along the line. Forces are under 0.02 eV/Å, at the k-point (¼, ¼, ¼). Charged cells have Kumagai and Oba's correction, with r²SCAN's static permittivity (a mean of 11.7), and the two cells are aligned by the potential at the atoms farthest from the cores. A charge counts only where our own test finds its carriers bound to the defect, and not spread through the cell or along a core. A carrier that only a hybrid's own relaxation would trap is missed.", "search": "At the core the learned potential PET-MAD made 96 relaxations, from unlike hollows and other places and from random leaps. At each charge of the main search another learned potential relaxed 76 starts. In 112 more in all, the interstitial had changed places with a near atom. DFT relaxed 10 structures: the lowest of those, and at other charges its own lowest. The perfect crystal was searched likewise, with 14 in DFT.", "known_errors": "This kind of calculation missed its small check against measurements. In Si, r²SCAN binds neutral O 44% and neutral B 90% more strongly than measured, and neutral Au 53% more weakly, though measurements average over sites. A weaker check of sites, mostly against images of nitride alloys, passed with 9 of 10: in eight cases in GaN, AlN and diamond (four from one experiment) r²SCAN puts the solute on the observed side of the core, as its size alone would, and in GaN it picks the dislocation that gathers more Al, but not the one that gathers more Mg. Binding energies in other hosts, and the charge levels, are unchecked. In 15 repeats, a cell with 1.8 times the atoms changed r²SCAN's binding by 0.025 eV (3%) on average, and by up to 0.08 eV (20%) for a charged dopant in GaAs. In 5, a longer line changed it by 0.016 eV (1%) on average. In 29 random cases, two searches from different seeds, one twice as wide and neither with exchanges of atoms, gave main values within 0.05 eV in 25. For a vacancy and an interstitial in SiC they differed by 0.6 and 0.7 eV (19 and 66%). In 6 cases the energy at some charge differed by over 0.1 eV, so the other charges and the levels are less sure. On 67 bindings in 14 semiconductors, r²SCAN in VASP differed by 0.024 eV (2%) on average, and at most by 0.18 eV (43%), for Cu in InP. That leaves out five in which VASP ended in another spin state, and those in which it gave no value. In 58 tests of r²SCAN, PBEsol and RPBE on small cells, these settings gave forces within 0.5% of those at 600 eV with the default cores.", "doubts": ["Some of these results are doubtful; see the notes after them."], "charge": {"at_the_core": 1, "in_the_perfect_crystal": 1}, "binding_energy_eV": {"r²SCAN": 4.23, "HSE06": 4.17, "dielectric-dependent r²SCAN hybrid": 4.34}, "agreement": "All find attraction. They span 0.17 eV, or 4% of their mean size.", "by_charge": {"+3": {"r²SCAN at the core": "12 Si at 2.89–3.37 Å, 0.0 μB, but not stable while the clean core is neutral, so the core itself may hold these carriers", "r²SCAN in the perfect crystal": "10 Si at 2.67–2.92 Å, 0.0 μB, and metastable, as freeing carriers to a band gains 0.32 eV"}, "+2": {"r²SCAN at the core": "12 Si at 2.86–3.42 Å, 1.0 μB", "r²SCAN in the perfect crystal": "10 Si at 2.84–3.50 Å, 1.0 μB, and metastable, as freeing carriers to a band gains 0.17 eV"}, "+1": {"r²SCAN at the core": "11 Si at 2.78–3.44 Å, 0.0 μB", "r²SCAN in the perfect crystal": "10 Si at 2.91–3.52 Å, 0.0 μB", "binding_eV": {"r²SCAN": 4.23, "HSE06": 4.17}}, "0": {"r²SCAN at the core": "leaves electrons in a band", "r²SCAN in the perfect crystal": "8 Si at 2.84–3.13 Å, 1.0 μB"}, "−1": {"r²SCAN at the core": "not calculated", "r²SCAN in the perfect crystal": "8 Si at 2.80–3.13 Å, 0.0 μB"}}, "charge_levels": {"about": "Transitions between the charges that count, in eV above the perfect crystal's valence edge, so with no shallow, hydrogen-like ones. HSE06 has only the charges that r²SCAN makes stable in or near its gap, at the core or in the crystal. The core's are given only within the window in which the clean core stays neutral, as judged by the clean array's bands and by opening a bond to trap two carriers.", "r²SCAN": {"crystal's_gap": 0.77, "in_the_perfect_crystal": {"+1/0": 0.43, "0/−1": 0.7}, "window": [0.21, 0.34], "at_the_core": "none found", "binding_eV_with_the_Fermi_level_at_the_window's_ends": [4.23, 4.23]}, "HSE06": {"crystal's_gap": 1.15, "in_the_perfect_crystal": {"+3/+1": 0.13, "+1/0": 0.67, "0/−1": 1.0}, "window": [0.23, 0.73], "at_the_core": {"+2/+1": 0.39}, "binding_eV_with_the_Fermi_level_at_the_window's_ends": [4.34, 4.11]}}, "by_place": {"about": "r²SCAN's binding at each unlike place that it relaxed, with the charge +1 there and in the perfect crystal.", "columns": ["x from the core's middle (Å)", "y", "the clean site's volume (% over the crystal's)", "nearest atoms", "binding (eV)"], "rows": [[-0.3, -1.2, 8.9, "11 Si at 2.78–3.44 Å", 4.23], [-0.5, -0.8, 6.6, "12 Si at 2.82–3.41 Å", 4.16]]}, "structures_in_r²SCAN": {"about": "Of the main states. Atoms are given in Å from the guest, with z along the line, and at the core y normal to {111}. The crystal's nearest neighbours are 2.36 Å apart. An interstitial's clean site is the six nearest atoms of the clean cell. A Löwdin charge depends on its basis, and suits only a comparison of the two places.", "clean_core": {"period_ang": 7.7, "in_7.70_ang_of_line": {"rings_of_3_4_5_or_7_atoms": {"5": 5, "7": 6}, "atoms_without_their_four_usual_neighbours": {}}, "shortest_and_longest_bonds_ang": {"Si–Si": [2.28, 2.54]}, "least_and_greatest_bond_angle_deg": [91, 138]}, "at_the_core": {"ang_from_the_core's_middle": 1.2, "side": "away from the extra half-plane (stretched)", "clean_site's_Voronoi_volume_percent_over_the_crystal's": 8.9, "electron's_potential_energy_at_the_clean_site_over_the_far_atoms'_eV": -0.27, "nearest_atoms": "11 Si at 2.78–3.44 Å", "host_atoms_that_moved_over_0.3_bonds": 0, "Lowdin_charge_e": 0.33, "moment_added_to_the_cell_muB": 0.0, "charge_correction_eV": 0.08, "atoms": ["La 0.00 0.00 0.00", "Si -0.51 -2.73 0.07", "Si -2.21 0.45 1.90", "Si 2.00 1.56 -1.65", "Si 2.46 -1.74 0.38", "Si 3.03 0.53 0.35", "Si -0.26 1.69 2.59", "Si -2.20 0.48 -2.14", "Si -1.73 -1.89 -1.92", "Si -1.66 -1.92 2.02", "Si -0.25 1.69 -2.76", "Si 2.07 1.44 2.33", "Si -3.28 1.30 -0.18", "Si -0.62 3.77 1.45"]}, "in_the_perfect_crystal": {"nearest_atoms": "10 Si at 2.91–3.52 Å", "host_atoms_that_moved_over_0.3_bonds": 2, "Lowdin_charge_e": 0.6, "moment_added_to_the_cell_muB": 0.0, "charge_correction_eV": 0.08, "atoms": ["La 0.00 0.00 0.00", "Si 0.46 2.87 0.22", "Si 0.45 -2.87 0.24", "Si -1.90 -2.24 0.24", "Si -0.71 2.22 -1.82", "Si -0.67 2.10 2.23", "Si 1.61 -2.08 -1.74", "Si 1.58 -2.00 2.19", "Si 2.71 2.00 0.23", "Si -2.86 1.20 -1.67", "Si -2.85 -1.20 -1.69", "Si -2.85 1.18 2.14", "Si -2.85 -1.20 2.16", "Si 0.45 -1.18 -3.59", "Si 0.47 1.20 -3.60"]}}, "notes_on_the_results": {"doubts": ["In r²SCAN the clean cell would itself take up charge at that Fermi level, so the neutral line isn't the true reference there."]}, "run_times": ["r²SCAN relaxation of the host alone in the dipole's cell, with a search for lower electronic states, in our DFT code (576 atoms): 521 s on 32 vCPUs (Intel Xeon).", "a search of a defect's sites and shapes, with the learned potential PET-MAD, 2 runs (576 atoms): 256 to 490 s each on 16 vCPUs (AMD EPYC, Intel Xeon).", "r²SCAN relaxation of the defect in the dipole's cell, with a search for lower electronic states, in our DFT code, 10 runs (577 atoms): 27 to 62 s each on one H100.", "relaxations with a learned potential, and not DFT, 18 runs (577 atoms): 6 to 22 s each on one shared H100.", "HSE06 single point of the defect in the dipole's cell, with a search for lower electronic states, in our DFT code, 3 runs (577 atoms): 49 to 57 s each on one H100.", "HSE06 single point of the host alone in the dipole's cell, with a search for lower electronic states, in our DFT code (576 atoms): 46 s on one H200.", "r²SCAN relaxation of carriers that the clean core traps, in the dipole's cell, with a search for lower electronic states, in our DFT code, 2 runs (576 atoms): 480 to 506 s each on 32 vCPUs (AMD EPYC).", "dielectric-dependent r²SCAN hybrid single point of the defect in the dipole's cell, with a search for lower electronic states, in our DFT code (577 atoms): 68 s on one H100.", "dielectric-dependent r²SCAN hybrid single point of the host alone in the dipole's cell, with a search for lower electronic states, in our DFT code (576 atoms): 60 s on one H200.", "r²SCAN relaxation of the host alone in the perfect supercell, with a search for lower electronic states, in our DFT code (576 atoms): 321 s on 32 vCPUs (AMD EPYC).", "r²SCAN relaxation of the defect in the perfect supercell, with a search for lower electronic states, in our DFT code, 14 runs (577 atoms): 369 to 3,440 s each on 32 vCPUs (AMD EPYC, Intel Xeon).", "HSE06 single point of the defect in the perfect supercell, with a search for lower electronic states, in our DFT code, 4 runs (577 atoms): 48 to 51 s each on one H100.", "HSE06 single point of the host alone in the perfect supercell, with a search for lower electronic states, in our DFT code (576 atoms): 47 s on one H100.", "dielectric-dependent r²SCAN hybrid single point of the defect in the perfect supercell, with a search for lower electronic states, in our DFT code (577 atoms): 61 s on one H100.", "dielectric-dependent r²SCAN hybrid single point of the host alone in the perfect supercell, with a search for lower electronic states, in our DFT code (576 atoms): 56 s on one H200."]}